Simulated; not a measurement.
{"formula": "CaFe2Ge2", "space_group": "C2/m", "property": "altermagnetism and spin splitting", "method": {"name": "r²SCAN", "program": "dft", "known_error": "Its classing of a given order agreed with a second analysis for all 137 antiferromagnets in our tests, so it is as sure as the calculated order and structure."}, "notes": ["The remaining notes are on the crystal's structure and ground state.", "r²SCAN puts the magnetic metals Cr, Fe and Co too low in energy beside many of their compounds, so one that has been made can seem unstable, most of all where that element is among its competing phases.", "A non-collinear magnetic order, of which none was calculated, may be lower.", "r²SCAN can give a metal moments that are too large, or that the real one lacks, and can choose the wrong order."], "caution": "The crystal's structure or ground state is in some doubt; see the notes after the results.", "structure": {"cell": {"a": 11.473, "b": 3.95, "c": 3.989, "beta": 108.41}, "sites": [["Ca", "2a", 0, 0, 0], ["Fe", "4i", 0.2499, 0, 0.7776], ["Ge", "4i", 0.3804, 0, 0.3991]], "relaxed_in": "r²SCAN", "starting_structure": "a calculated one from the Open Quantum Materials Database"}, "values": {"is_altermagnet": false, "largest_spin_moment_within_a_sphere_μB": 2.68}, "ground_state": {"method": "r²SCAN", "program": "dft", "energy_above_hull_meV_per_atom": 48, "magnetic_order": "antiferromagnetic"}, "notes_on_the_results": {"notes": ["In the calculated order, spins are parallel out to 2.65 Å, and opposed in all of the Fe–Fe pairs at 2.97 Å and in none at 3.95 Å. The real crystal's pattern can be another.", "It isn't an altermagnet, since a translation takes one spin's atoms to the other's, which makes the two spins' bands the same at every k-point. None of the orders that were searched is one.", "The remaining notes are on the crystal's structure and ground state.", "The crystal's relaxation began in space group I4/mmm with 5 atoms in the primitive cell, and didn't keep that symmetry.", "Against the structure on which the magnetic orders were first compared, the lowest one's relaxation strains the crystal by up to 2.3% and shifts atoms by up to 0.11 Å."]}}